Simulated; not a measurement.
{"formula": "CaCuF4", "space_group": "Pnc2", "property": "band gap and magnetic moments under pressure", "method": {"name": "r²SCAN, from cells of slightly less and more volume with the shape and atoms relaxed, at 0 K", "program": "dft", "known_error": "In our tests of r²SCAN on nine mostly stiff crystals without moments, the gap's dE/d ln V was on average 1.0 eV from the measured one and its dE/dP 7 meV per GPa, though a soft crystal's error per GPa can be many times that, and those tests say nothing of a magnet's slopes."}, "notes": ["The remaining notes are on the crystal's structure and ground state.", "r²SCAN can choose the wrong magnetic order, or give one to a crystal that really has none."], "caution": "Some of these results are doubtful; see the notes after them.", "values": {"gap_slope_with_pressure_meV_per_GPa": null, "gap_slope_with_log_volume_eV": null, "least_direct_gap_slope_with_log_volume_eV": null, "log_moment_slope_with_log_volume": 0.01, "hydrostatic_bulk_modulus_GPa": 74.4}, "structure": {"cell": {"a": 5.184, "b": 5.406, "c": 5.339}, "sites": [["Ca", "2a", 0, 0, 0], ["Cu", "2b", 0.5, 0, 0.4088], ["F", "4c", 0.2027, 0.1772, 0.3481], ["F", "4c", 0.2999, 0.7191, 0.1834]], "relaxed_in": "r²SCAN", "starting_structure": "a calculated one from the Alexandria database"}, "ground_state": {"method": "r²SCAN", "program": "dft", "energy_above_hull_meV_per_atom": 83, "band_gap_eV": 0.85, "magnetic_order": "ferromagnetic", "kind_of_order_is_decided_in_this_method": false}, "notes_on_the_results": {"notes": ["With 2% less and more volume (steps of 0.02 in ln V), and the shape and atoms relaxed, in the same magnetic order, the pressure changes by +1.65 and −1.33 GPa, which is a bulk modulus of 74.4 GPa. Each 1% of volume changes a by 0.26%, b by 0.09% and c by 0.65%.", "The r²SCAN gap changes by +19 meV when squeezed and by −30 meV when stretched. Those make no single slope. The squeezed side alone gives a dE/d ln V of −0.96 eV and the stretched side −1.51, and neither counts as a result.", "The least direct gap changes by +20 meV when squeezed and by −32 meV when stretched. Those make no single slope. The squeezed side alone gives a dE/d ln V of −1.01 eV and the stretched side −1.58, and neither counts as a result.", "The integral of the spin density's size, which is 0.17 μB per atom, changes by −0.02% when squeezed and by +0.03% when stretched, so d ln m/d ln V is 0.01. The net moment doesn't change.", "A small strain leads to a lower energy, so the structure may be unstable, and these results are for it with its symmetry kept.", "The remaining notes are on the crystal's structure and ground state.", "The crystal's relaxation moved far from the starting structure.", "The crystal lies 83 meV per atom above another structure of this formula, a measured one (COD 1534090) in space group I4/mcm.", "The magnetic order is undecided, since the lowest states are too close to rank with confidence.", "The gap depends on the order: in r²SCAN and on the same k-points, another state, with opposed spins and no net moment, has a gap that is 0.07 eV wider.", "Without a U, the gap in r²SCAN of a compound with moments on an open d shell can be several times too narrow."]}, "run_times": {"this_property": ["r²SCAN relaxation in a fixed cell, 8 runs (12 atoms, 250 k-points, spin-polarised): from 25 s (3 steps) to 39 s (4 steps) on 16 vCPUs (Intel Xeon), summing to 4.1 min.", "r²SCAN single point with band energies, 3 runs (12 atoms, 250 k-points, bands at 36 k-points, spin-polarised): 16 to 25 s each on 16 vCPUs (Intel Xeon), summing to 60 s.", "Together these used 81 vCPU-minutes."]}}